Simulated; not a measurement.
{"material": "amorphous Si₆₁Y₃₉ oxynitride with 17% N", "nominal_atomic_percent": {"N": 10.62, "O": 51.84, "Si": 22.9, "Y": 14.64}, "how_its_cells_were_made": "The learned potential PET-MAD-S 1.6 cooled 6 melts of about 100 atoms (starting temperature 3900 to 4300 K) at 87 to 95 K/ps, with its pressure corrected to DFT's, to 45% of their starting temperature, and then to 300 K in a few ps. VASP, in r²SCAN+rVV10 without spin, then relaxed each glass's atoms and volume at 0 K. Springs kept the hot anions from pairing. So fast a quench leaves more disorder than a real glass has, and the composition may really crystallise or unmix.", "cell": "Number 1 of 6. One cell's values scatter about the glass's.", "atoms_in_the_cell": {"N": 11, "O": 52, "Si": 23, "Y": 15}, "structure": {"method": "A learned potential's quench, last relaxed in r²SCAN+rVV10 by our DFT code.", "cubic_cell_side_angstrom": 11.057, "positions_angstrom": {"N": [[6.73, 7.78, 0.01], [3.38, 5.34, 4.88], [6.57, 0.53, 1.62], [10.21, 10.92, 2.51], [6.6, 0.67, 4.56], [1.53, 4.88, 7.13], [6.69, 2.21, 10.49], [8.95, 2.04, 1.06], [4.44, 8.39, 8.52], [5.41, 5.35, 2.92], [2.65, 6.37, 9.28]], "O": [[8.07, 5.4, 10.2], [10.04, 9.05, 8.97], [8.91, 1.79, 3.84], [1.05, 7.69, 1.11], [10.2, 5.81, 8.53], [2.14, 10.16, 6.16], [5.92, 5.23, 0.31], [7.01, 11.02, 8.82], [6.65, 3.27, 1.93], [7.12, 8.43, 7.92], [2.22, 9.35, 2.72], [0.07, 2.4, 2.7], [2.91, 7.36, 6.57], [3.84, 0.74, 4.18], [10.4, 6.09, 10.99], [8.15, 6.01, 1.73], [4.73, 0.11, 10.02], [10.85, 7.46, 5.83], [5.06, 2.28, 6.08], [1.89, 3.8, 9.64], [9.36, 8.71, 1.06], [4.95, 10.66, 6.31], [9.86, 4.79, 3.52], [4.31, 7.51, 4.32], [8.23, 1.45, 6.47], [2.91, 1.54, 8.11], [3.17, 6.72, 2.17], [10.05, 3.62, 10.21], [10.29, 3.07, 6.88], [7.85, 9.7, 3.18], [0.37, 1.65, 10.73], [9.56, 0.06, 10.47], [3.46, 8.78, 0.56], [3.97, 4.13, 8.05], [7.94, 3.81, 7.83], [3.98, 3.73, 1.11], [5.22, 9.86, 3.03], [2.76, 2.85, 6.12], [2.66, 1.1, 1.21], [8.49, 6.67, 5.13], [7.35, 3.47, 4.99], [9.92, 8.29, 3.52], [1.76, 8.69, 8.36], [0.34, 0.11, 8.27], [5.32, 2.11, 8.39], [5.79, 6.2, 8.91], [0.88, 9.84, 10.5], [0.93, 4.72, 2.05], [9.11, 9.35, 5.86], [9.37, 1.78, 8.87], [5.49, 6.79, 6.47], [0.93, 4.1, 4.68]], "Si": [[5.01, 0.93, 5.22], [7.21, 1.97, 1.01], [7.73, 1.94, 4.92], [10.75, 10.43, 9.57], [9.46, 7.95, 5.1], [7.31, 6.26, 0.37], [9.3, 9.5, 2.47], [5.96, 1.06, 9.49], [9.77, 1.91, 10.55], [9.66, 5.14, 9.91], [4.04, 6.09, 3.41], [2.23, 4.29, 5.68], [2.97, 7.62, 8.18], [6.59, 10.73, 3.06], [9.74, 1.47, 2.5], [0.17, 3.96, 3.25], [4.07, 6.66, 5.72], [2.48, 8.13, 1.68], [3.98, 2.57, 7.33], [8.88, 2.57, 7.54], [5.39, 4.29, 1.61], [2.49, 4.85, 8.54], [5.8, 7.49, 7.96]], "Y": [[4.4, 10.9, 1.14], [0.8, 2.33, 8.33], [3.45, 9.72, 4.52], [4.66, 7.14, 10.66], [6.27, 4.08, 9.14], [10.33, 6.55, 1.99], [1.01, 10.85, 1.31], [0.27, 9.44, 6.8], [1.95, 3.13, 0.71], [10.42, 5.29, 6.46], [7.98, 9.31, 10.15], [7.24, 10.32, 6.74], [3.35, 10.49, 8.07], [0.56, 7.59, 9.98], [7.56, 5.15, 3.76]]}}, "density": {"method": "The volume that VASP's r²SCAN+rVV10 gave after the learned potential's quench.", "known_error": "It was 4% from the measured density (root mean square) in 45 oxide glasses and dense films.", "g_per_cm3": 3.64}, "thermal_conductivity": {"method": "Calculated by the harmonic theory of Allen and Feldman, in r²SCAN+rVV10 without spin, by our plane-wave PAW DFT code. That relaxed the cell's atoms again at its volume, to 0.003 eV/Å, and found its force constants by perturbation theory, at 500 eV and Γ. They were interpolated to 4×4×4 wavevectors, with the long-ranged forces of the Born charges. A mode's diffusivity sums its couplings to the others by the heat flux, and we gave that sum's delta function a Gaussian's standard deviation of 1.4 meV, which is four spacings of the lower half of the modes. The modes have Bose–Einstein statistics, and the structure is frozen at every temperature. Anharmonicity, the long free paths of sound waves, any electrons' heat and a film's interfaces are left out.", "known_error": "It usually reads low, and it failed its check on films. For about 55 bulk oxide glasses at room temperature, it gave a median 0.8 of the measured value, and 0.65 to 1.1 for eight in ten. About a quarter of those were measured as diffusivities, which we multiplied by our own heat capacities. For 19 oxide and nitride films the median was 0.8 too, but that range was 0.5 to 1.6, and it predicted the changes between one laboratory's films no better than assuming none. In–Zn and In–Ga–Zn oxides read 0.45 to 0.75, and no oxide of Hf or Zr could be checked. Other temperatures are nearly unchecked, and the cold values can be much lower still, as Si₃N₄'s was at 100 K.", "at_300_k_w_per_m_k": 0.738, "along_x_y_and_z_at_300_k_w_per_m_k": [0.747, 0.74, 0.726], "by_temperature_w_per_m_k": {"100 K": 0.387, "150 K": 0.523, "200 K": 0.618, "250 K": 0.687, "300 K": 0.738, "400 K": 0.807, "500 K": 0.849, "600 K": 0.876}}, "dielectric_response": {"method": "Perturbation theory in r²SCAN+rVV10 by our DFT code, on a shifted 2×2×2 mesh, with the ions' part from the harmonic modes at Γ. One soft mode can dominate that part in a cell.", "known_error": "These weren't themselves checked against measurements. In 356 oxide cells both constants were a median 2% above those of a method in VASP, whose static constant erred by about 25% against measured oxides. That one was 1.6 to 1.8 times too high for five of nine films with much La or Zr, and only 0.4 to 0.6 of the four highest measured constants, those of Nb₂O₅, SrTa₂O₆, LaLuO₃ and a bismuth borate.", "electronic_dielectric_constant": 3.16, "static_dielectric_constant": 10.0, "mean_born_charges_e": {"N": -2.3, "O": -1.98, "Si": 3.19, "Y": 3.66}}, "run_times": ["r²SCAN+rVV10 relaxation, perturbation theory with a field and Allen–Feldman sums in our DFT code (101 atoms): 499 s on 16 vCPUs (AMD EPYC)."]}